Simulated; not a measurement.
{"formula": "CsY(SeO3)Cl2", "space_group": "P2_1/c", "property": "infrared spectrum", "method": {"name": "r²SCAN+rVV10, from the harmonic vibrations at Γ and the Born charges, with the response to a field in r²SCAN", "program": "dft", "known_error": "In our tests of r²SCAN on 200 measured infrared and Raman lines of 41 crystals, half of the frequencies were within 1.6% and nine in ten within 7%, soft ones worst, but no intensity was compared with a measurement."}, "notes": ["By symmetry, the optical modes are 24Ag + 24Bg, seen in Raman spectra alone; and 23Au + 22Bu, seen in infrared spectra alone.", "Only a few kinds of bond are examined in naming a mode's motion, so it may also stretch others.", "The lines are at their harmonic, transverse frequencies. Stability away from Γ wasn't calculated. Intensities are areas, averaged over directions and for a mole of the formula as it's written. A relative one has the largest as 100, and is null where symmetry forbids the line. Brackets give the direction of the field that is absorbed. Only the main shares of the kinetic energy are given.", "The remaining notes are on the crystal's structure and ground state.", "The gap in r²SCAN+rVV10 is typically 20 to 30% too narrow, by our tests."], "caution": "Some of these results are doubtful; see the notes after them.", "structure": {"cell": {"a": 6.623, "b": 6.933, "c": 17.593, "beta": 102.51}, "sites": [["Cs", "4e", 0.246, 0.2102, 0.0579], ["Y", "4e", 0.1388, 0.67, 0.2576], ["Se", "4e", 0.3611, 0.1785, 0.2948], ["Cl", "4e", 0.1262, 0.6907, 0.1071], ["Cl", "4e", 0.2342, 0.6383, 0.4108], ["O", "4e", 0.178, 0.1555, 0.7524], ["O", "4e", 0.1863, 0.5057, 0.7697], ["O", "4e", 0.4907, 0.6606, 0.2706]], "relaxed_in": "r²SCAN+rVV10", "starting_structure": "a calculated one from the Materials Project"}, "values": {"infrared_active_lines": 45, "strongest_line_cm-1": 668, "its_intensity_km_per_mol": 981, "total_intensity_km_per_mol": 3418, "highest_polar_longitudinal_frequency_cm-1": 869, "lines": [{"frequency_cm-1": 19, "symmetry": "Ag", "relative_intensity": null, "raman_active": true, "kinetic_energy": "Y 29%, Se 27%, O 16%"}, {"frequency_cm-1": 20, "symmetry": "Bg", "relative_intensity": null, "raman_active": true, "kinetic_energy": "Cs 30%, Y 23%, Se 22%"}, {"frequency_cm-1": 23, "symmetry": "Bu (⊥ b)", "relative_intensity": 0, "raman_active": false, "kinetic_energy": "Cs 81%, Cl 16%"}, {"frequency_cm-1": 32, "symmetry": "Au (∥ b)", "relative_intensity": 0, "raman_active": false, "kinetic_energy": "Cs 78%"}, {"frequency_cm-1": 34, "symmetry": "Ag", "relative_intensity": null, "raman_active": true, "kinetic_energy": "Cs 74%"}, {"frequency_cm-1": 36, "symmetry": "Ag", "relative_intensity": null, "raman_active": true, "kinetic_energy": "Cs 57%, Cl 32%"}, {"frequency_cm-1": 39, "symmetry": "Bg", "relative_intensity": null, "raman_active": true, "kinetic_energy": "Cs 68%"}, {"frequency_cm-1": 40, "symmetry": "Au (∥ b)", "relative_intensity": 0, "raman_active": false, "kinetic_energy": "Cs 64%"}, {"frequency_cm-1": 44, "symmetry": "Bu (⊥ b)", "relative_intensity": 0, "raman_active": false, "kinetic_energy": "Cs 49%, Cl 20%"}, {"frequency_cm-1": 46, "symmetry": "Bg", "relative_intensity": null, "raman_active": true, "kinetic_energy": "Cs 33%, Se 19%, Y 19%"}, {"frequency_cm-1": 50, "symmetry": "Bg", "relative_intensity": null, "raman_active": true, "kinetic_energy": "Cs 52%, Cl 21%"}, {"frequency_cm-1": 52, "symmetry": "Ag", "relative_intensity": null, "raman_active": true, "kinetic_energy": "Cs 55%, Cl 28%"}, {"frequency_cm-1": 54, "symmetry": "Au (∥ b)", "relative_intensity": 1, "raman_active": false, "kinetic_energy": "Cl 71%, O 19%"}, {"frequency_cm-1": 57, "symmetry": "Bg", "relative_intensity": null, "raman_active": true, "kinetic_energy": "Cl 56%, Cs 18%"}, {"frequency_cm-1": 58, "symmetry": "Ag", "relative_intensity": null, "raman_active": true, "kinetic_energy": "Cs 49%, Cl 38%"}, {"frequency_cm-1": 60, "symmetry": "Au (∥ b)", "relative_intensity": 0, "raman_active": false, "kinetic_energy": "Cs 69%"}, {"frequency_cm-1": 63, "symmetry": "Bg", "relative_intensity": null, "raman_active": true, "kinetic_energy": "Cs 73%, Cl 19%"}, {"frequency_cm-1": 63, "symmetry": "Bu (⊥ b)", "relative_intensity": 0, "raman_active": false, "kinetic_energy": "Cl 39%, Cs 33%"}, {"frequency_cm-1": 70, "symmetry": "Bu (⊥ b)", "relative_intensity": 2, "raman_active": false, "kinetic_energy": "Cs 41%, Cl 31%"}, {"frequency_cm-1": 75, "symmetry": "Ag", "relative_intensity": null, "raman_active": true, "kinetic_energy": "Cl 34%, Se 32%, O 16%"}, {"frequency_cm-1": 77, "symmetry": "Au (∥ b)", "relative_intensity": 0, "raman_active": false, "kinetic_energy": "Se 31%, Cl 24%, Y 18%"}, {"frequency_cm-1": 81, "symmetry": "Au (∥ b)", "relative_intensity": 3, "raman_active": false, "kinetic_energy": "Cl 65%, Cs 21%"}, {"frequency_cm-1": 82, "symmetry": "Ag", "relative_intensity": null, "raman_active": true, "kinetic_energy": "Cl 68%"}, {"frequency_cm-1": 85, "symmetry": "Bu (⊥ b)", "relative_intensity": 2, "raman_active": false, "kinetic_energy": "Cl 77%"}, {"frequency_cm-1": 85, "symmetry": "Bg", "relative_intensity": null, "raman_active": true, "kinetic_energy": "Cl 76%"}, {"frequency_cm-1": 95, "symmetry": "Ag", "relative_intensity": null, "raman_active": true, "kinetic_energy": "Cl 55%"}, {"frequency_cm-1": 96, "symmetry": "Au (∥ b)", "relative_intensity": 0, "raman_active": false, "kinetic_energy": "Cl 61%"}, {"frequency_cm-1": 99, "symmetry": "Bg", "relative_intensity": null, "raman_active": true, "kinetic_energy": "Cl 57%, Se 26%"}, {"frequency_cm-1": 99, "symmetry": "Bu (⊥ b)", "relative_intensity": 2, "raman_active": false, "kinetic_energy": "Cl 46%, Se 30%"}, {"frequency_cm-1": 107, "symmetry": "Au (∥ b)", "relative_intensity": 0, "raman_active": false, "kinetic_energy": "Cl 50%, Y 34%"}, {"frequency_cm-1": 108, "symmetry": "Ag", "relative_intensity": null, "raman_active": true, "kinetic_energy": "Cl 48%, Y 32%"}, {"frequency_cm-1": 108, "symmetry": "Bg", "relative_intensity": null, "raman_active": true, "kinetic_energy": "Cl 49%, Se 32%"}, {"frequency_cm-1": 109, "symmetry": "Bu (⊥ b)", "relative_intensity": 0, "raman_active": false, "kinetic_energy": "Cl 51%, Se 30%"}, {"frequency_cm-1": 129, "symmetry": "Ag", "relative_intensity": null, "raman_active": true, "kinetic_energy": "Y 38%, Se 29%, Cl 16%"}, {"frequency_cm-1": 130, "symmetry": "Au (∥ b)", "relative_intensity": 0, "raman_active": false, "kinetic_energy": "Y 36%, Se 30%, Cl 15%"}, {"frequency_cm-1": 130, "symmetry": "Bu (⊥ b)", "relative_intensity": 0, "raman_active": false, "kinetic_energy": "O 83%", "motion": "turns SeO₃ groups"}, {"frequency_cm-1": 130, "symmetry": "Bg", "relative_intensity": null, "raman_active": true, "kinetic_energy": "O 83%", "motion": "turns SeO₃ groups"}, {"frequency_cm-1": 134, "symmetry": "Bg", "relative_intensity": null, "raman_active": true, "kinetic_energy": "Cl 57%, Se 18%"}, {"frequency_cm-1": 136, "symmetry": "Bu (⊥ b)", "relative_intensity": 4, "raman_active": false, "kinetic_energy": "Cl 59%"}, {"frequency_cm-1": 142, "symmetry": "Ag", "relative_intensity": null, "raman_active": true, "kinetic_energy": "Cl 59%, O 20%"}, {"frequency_cm-1": 143, "symmetry": "Au (∥ b)", "relative_intensity": 0, "raman_active": false, "kinetic_energy": "Cl 61%, O 17%"}, {"frequency_cm-1": 148, "symmetry": "Bu (⊥ b)", "relative_intensity": 1, "raman_active": false, "kinetic_energy": "Cl 56%, Se 18%"}, {"frequency_cm-1": 150, "symmetry": "Bg", "relative_intensity": null, "raman_active": true, "kinetic_energy": "Cl 56%, Se 17%"}, {"frequency_cm-1": 150, "symmetry": "Au (∥ b)", "relative_intensity": 0, "raman_active": false, "kinetic_energy": "Cl 40%, O 38%"}, {"frequency_cm-1": 150, "symmetry": "Ag", "relative_intensity": null, "raman_active": true, "kinetic_energy": "Cl 42%, O 35%"}, {"frequency_cm-1": 186, "symmetry": "Au (∥ b)", "relative_intensity": 11, "raman_active": false, "kinetic_energy": "O 48%, Y 38%"}, {"frequency_cm-1": 186, "symmetry": "Ag", "relative_intensity": null, "raman_active": true, "kinetic_energy": "O 48%, Y 38%"}, {"frequency_cm-1": 197, "symmetry": "Ag", "relative_intensity": null, "raman_active": true, "kinetic_energy": "O 45%, Se 26%, Y 24%"}, {"frequency_cm-1": 197, "symmetry": "Au (∥ b)", "relative_intensity": 0, "raman_active": false, "kinetic_energy": "O 46%, Se 26%, Y 23%"}, {"frequency_cm-1": 199, "symmetry": "Bu (⊥ b)", "relative_intensity": 0, "raman_active": false, "kinetic_energy": "Y 56%, O 40%"}, {"frequency_cm-1": 199, "symmetry": "Bg", "relative_intensity": null, "raman_active": true, "kinetic_energy": "Y 56%, O 39%"}, {"frequency_cm-1": 203, "symmetry": "Bg", "relative_intensity": null, "raman_active": true, "kinetic_energy": "O 60%", "motion": "turns SeO₃ groups"}, {"frequency_cm-1": 204, "symmetry": "Bu (⊥ b)", "relative_intensity": 0, "raman_active": false, "kinetic_energy": "O 59%, Se 15%", "motion": "turns SeO₃ groups"}, {"frequency_cm-1": 223, "symmetry": "Bg", "relative_intensity": null, "raman_active": true, "kinetic_energy": "Cl 90%"}, {"frequency_cm-1": 228, "symmetry": "Bu (⊥ b)", "relative_intensity": 5, "raman_active": false, "kinetic_energy": "Cl 86%"}, {"frequency_cm-1": 240, "symmetry": "Ag", "relative_intensity": null, "raman_active": true, "kinetic_energy": "Cl 78%, O 15%"}, {"frequency_cm-1": 241, "symmetry": "Au (∥ b)", "relative_intensity": 0, "raman_active": false, "kinetic_energy": "Cl 76%, O 16%"}, {"frequency_cm-1": 246, "symmetry": "Bg", "relative_intensity": null, "raman_active": true, "kinetic_energy": "O 43%, Y 42%", "motion": "stretches Y–O"}, {"frequency_cm-1": 246, "symmetry": "Bu (⊥ b)", "relative_intensity": 34, "raman_active": false, "kinetic_energy": "Y 41%, O 37%", "motion": "stretches Y–O"}, {"frequency_cm-1": 249, "symmetry": "Ag", "relative_intensity": null, "raman_active": true, "kinetic_energy": "Cl 54%, Y 42%"}, {"frequency_cm-1": 257, "symmetry": "Au (∥ b)", "relative_intensity": 0, "raman_active": false, "kinetic_energy": "Cl 54%, Y 39%"}, {"frequency_cm-1": 257, "symmetry": "Bu (⊥ b)", "relative_intensity": 27, "raman_active": false, "kinetic_energy": "Cl 48%, Y 46%"}, {"frequency_cm-1": 265, "symmetry": "Ag", "relative_intensity": null, "raman_active": true, "kinetic_energy": "O 49%, Cl 25%, Y 15%"}, {"frequency_cm-1": 265, "symmetry": "Au (∥ b)", "relative_intensity": 0, "raman_active": false, "kinetic_energy": "O 45%, Cl 29%, Y 16%"}, {"frequency_cm-1": 276, "symmetry": "Bg", "relative_intensity": null, "raman_active": true, "kinetic_energy": "O 61%, Y 27%", "motion": "stretches Y–O"}, {"frequency_cm-1": 276, "symmetry": "Bu (⊥ b)", "relative_intensity": 2, "raman_active": false, "kinetic_energy": "O 61%, Y 27%", "motion": "stretches Y–O"}, {"frequency_cm-1": 294, "symmetry": "Au (∥ b)", "relative_intensity": 10, "raman_active": false, "kinetic_energy": "O 69%, Y 18%", "motion": "stretches Y–O"}, {"frequency_cm-1": 294, "symmetry": "Ag", "relative_intensity": null, "raman_active": true, "kinetic_energy": "O 69%, Y 18%", "motion": "stretches Y–O"}, {"frequency_cm-1": 298, "symmetry": "Bg", "relative_intensity": null, "raman_active": true, "kinetic_energy": "Cl 51%, Y 43%"}, {"frequency_cm-1": 322, "symmetry": "Ag", "relative_intensity": null, "raman_active": true, "kinetic_energy": "O 94%", "motion": "bends SeO₃ groups"}, {"frequency_cm-1": 322, "symmetry": "Au (∥ b)", "relative_intensity": 9, "raman_active": false, "kinetic_energy": "O 94%", "motion": "bends SeO₃ groups"}, {"frequency_cm-1": 383, "symmetry": "Bu (⊥ b)", "relative_intensity": 0, "raman_active": false, "kinetic_energy": "O 90%", "motion": "bends SeO₃ groups"}, {"frequency_cm-1": 383, "symmetry": "Bg", "relative_intensity": null, "raman_active": true, "kinetic_energy": "O 90%", "motion": "bends SeO₃ groups"}, {"frequency_cm-1": 440, "symmetry": "Ag", "relative_intensity": null, "raman_active": true, "kinetic_energy": "O 82%, Se 17%", "motion": "bends SeO₃ groups"}, {"frequency_cm-1": 441, "symmetry": "Au (∥ b)", "relative_intensity": 0, "raman_active": false, "kinetic_energy": "O 82%, Se 17%", "motion": "bends SeO₃ groups"}, {"frequency_cm-1": 453, "symmetry": "Bu (⊥ b)", "relative_intensity": 8, "raman_active": false, "kinetic_energy": "O 84%, Se 15%", "motion": "bends SeO₃ groups"}, {"frequency_cm-1": 462, "symmetry": "Bg", "relative_intensity": null, "raman_active": true, "kinetic_energy": "O 85%", "motion": "bends SeO₃ groups"}, {"frequency_cm-1": 494, "symmetry": "Bu (⊥ b)", "relative_intensity": 38, "raman_active": false, "kinetic_energy": "O 76%, Se 23%", "motion": "bends SeO₃ groups"}, {"frequency_cm-1": 497, "symmetry": "Ag", "relative_intensity": null, "raman_active": true, "kinetic_energy": "O 84%, Se 16%", "motion": "bends SeO₃ groups"}, {"frequency_cm-1": 497, "symmetry": "Au (∥ b)", "relative_intensity": 0, "raman_active": false, "kinetic_energy": "O 84%, Se 16%", "motion": "bends SeO₃ groups"}, {"frequency_cm-1": 497, "symmetry": "Bg", "relative_intensity": null, "raman_active": true, "kinetic_energy": "O 75%, Se 24%", "motion": "bends SeO₃ groups"}, {"frequency_cm-1": 668, "symmetry": "Au (∥ b)", "relative_intensity": 100, "raman_active": false, "kinetic_energy": "O 84%, Se 16%", "motion": "stretches Se–O antisymmetrically"}, {"frequency_cm-1": 668, "symmetry": "Ag", "relative_intensity": null, "raman_active": true, "kinetic_energy": "O 84%, Se 16%", "motion": "stretches Se–O antisymmetrically"}, {"frequency_cm-1": 725, "symmetry": "Bu (⊥ b)", "relative_intensity": 0, "raman_active": false, "kinetic_energy": "O 86%", "motion": "stretches Se–O antisymmetrically"}, {"frequency_cm-1": 725, "symmetry": "Bg", "relative_intensity": null, "raman_active": true, "kinetic_energy": "O 86%", "motion": "stretches Se–O antisymmetrically"}, {"frequency_cm-1": 786, "symmetry": "Ag", "relative_intensity": null, "raman_active": true, "kinetic_energy": "O 84%, Se 16%", "motion": "stretches Se–O antisymmetrically"}, {"frequency_cm-1": 786, "symmetry": "Au (∥ b)", "relative_intensity": 0, "raman_active": false, "kinetic_energy": "O 84%, Se 16%", "motion": "stretches Se–O antisymmetrically"}, {"frequency_cm-1": 787, "symmetry": "Bg", "relative_intensity": null, "raman_active": true, "kinetic_energy": "O 87%", "motion": "stretches Se–O antisymmetrically"}, {"frequency_cm-1": 787, "symmetry": "Bu (⊥ b)", "relative_intensity": 67, "raman_active": false, "kinetic_energy": "O 87%", "motion": "stretches Se–O antisymmetrically"}, {"frequency_cm-1": 858, "symmetry": "Bu (⊥ b)", "relative_intensity": 13, "raman_active": false, "kinetic_energy": "O 90%", "motion": "stretches Se–O symmetrically"}, {"frequency_cm-1": 862, "symmetry": "Bg", "relative_intensity": null, "raman_active": true, "kinetic_energy": "O 90%", "motion": "stretches Se–O symmetrically"}, {"frequency_cm-1": 866, "symmetry": "Ag", "relative_intensity": null, "raman_active": true, "kinetic_energy": "O 92%", "motion": "stretches Se–O symmetrically"}, {"frequency_cm-1": 866, "symmetry": "Au (∥ b)", "relative_intensity": 0, "raman_active": false, "kinetic_energy": "O 92%", "motion": "stretches Se–O symmetrically"}]}, "ground_state": {"method": "r²SCAN+rVV10", "program": "dft", "energy_above_hull_meV_per_atom": 3, "magnetic_order": "none"}, "notes_on_the_results": {"notes": ["The Born charges, as means over directions and each element's atoms, are 1.30 for Cs, 3.83 for Y, 2.61 for Se, −1.19 for Cl and −1.78 for O. A line's dipole needn't follow from the mean Born charges, since their principal values run from 1.34 to 3.68 for Se, from −1.70 to −0.79 for Cl and from −3.20 to −0.71 for O.", "The lowest vibration at Γ, at 19 cm⁻¹, is too near zero to tell whether the crystal would distort."]}, "run_times": {"this_property": ["r²SCAN+rVV10 finite-difference Γ-point phonons with their ground state (32 atoms, 12 k-points): 6.3 min on 16 vCPUs (Intel Xeon).", "r²SCAN DFPT permittivity and Born charges with their ground state (32 atoms, 12 k-points, further k-points of its own for the field's response): 29 s on 16 vCPUs (Intel Xeon).", "Together these used 1.8 vCPU-hours."]}}